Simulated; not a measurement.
{"formula": "AgZnGaSe3", "space_group": "Cm", "property": "Pockels effect", "method": {"name": "r²SCAN perturbation theory for χ⁽²⁾, the Raman tensors and the Born charges, and r²SCAN+rVV10 finite displacements for the vibrations at Γ, in a clamped cell at 0 K and at low optical frequency", "program": "The DFT code, with our own scripts for combining those by Veithen, Gonze and Ghosez's formula", "known_error": "The error of these figures isn't known, since our tests against measurement counted no such run."}, "notes": ["The remaining notes are on the crystal's structure and ground state.", "r²SCAN+rVV10 puts Cu's and Ag's filled d levels too high, so such a compound's gap is typically 0.6 to 1.1 eV too narrow, and can close."], "caution": "Some of these results are doubtful; see the notes after them.", "values": {"largest_r_pm_per_V": null, "largest_n3r_pm_per_V": null, "largest_n3r_over_the_permittivity_along_the_field_pm_per_V": null}, "structure": {"cell": {"a": 13.524, "b": 3.984, "c": 5.9, "beta": 116.03}, "sites": [["Ag", "2a", 0, 0, 0], ["Zn", "2a", 0.3318, 0, 0.345], ["Ga", "2a", 0.6635, 0, 0.6589], ["Se", "2a", 0.1752, 0, 0.9169], ["Se", "2a", 0.4972, 0, 0.2873], ["Se", "2a", 0.8212, 0, 0.5713]], "relaxed_in": "r²SCAN+rVV10", "starting_structure": "a calculated one, made by putting other elements into a structure from the Materials Project or the Crystallography Open Database and relaxing it with the learned potential PET-OMat"}, "ground_state": {"method": "r²SCAN+rVV10", "program": "dft", "energy_above_hull_meV_per_atom": 21, "magnetic_order": "none"}, "notes_on_the_results": {"notes": ["This run failed a check, so its figures are only in these notes, as calculated, and aren't given as values. In r²SCAN+rVV10 the least direct gap is only 0.59 eV, under our limit of 0.7 eV, below which a response of third order depends strongly on the gap, and may not be converged.", "The electrons' response keeps r²SCAN's own gap, which is about 0.6 eV on its k-mesh, though a mesh can miss the band edges. The cell is clamped, as above its acoustic resonances, so the part that a piezoelectric strain adds is left out.", "r in pm/V, with its electrons' and its ions' parts in brackets, and x along a, y along b and z normal to both: r₁₁ = −5.35 (−5.13, −0.22), r₃₃ = +2.84 (+2.67, +0.16), r₃₁ = +2.81 (+2.15, +0.66), r₅₃ = +2.63 (+2.18, +0.45), r₅₁ = +2.52 (+2.27, +0.25), r₁₃ = +2.26 (+2.32, −0.06), and the other independent entries are smaller.", "The largest coefficient for any polarisation of the light and direction of the field is 6.14 pm/V, for light polarised at θ = 77° from z and φ = 180° from x, and a field at θ = 80° from z and φ = 180° from x. The clamped permittivity along that field is 9.82.", "Of that coefficient, taken as positive, the electrons give +5.91 pm/V and the ions +0.23. The ions' largest parts come from the vibrations at 146 cm⁻¹ (+0.66 pm/V, with its kinetic energy 45% on Se, 23% on Ag, 21% on Zn and 11% on Ga), 224 cm⁻¹ (−0.42 pm/V, with 48% on Zn and 44% on Se) and 193 cm⁻¹ (+0.41 pm/V, with 57% on Se, 29% on Zn and 11% on Ga).", "The electrons' refractive index n at low frequency is 2.725 for light polarised at θ = 75° from z and φ = 0° from x; 2.737 along b; 2.743 at θ = 15° from z and φ = 180° from x (x lies along a, and z is normal to a and b). A field E changes the refractive index n by −n³rE/2.", "The product n³r reaches 125 pm/V, for about the same light and field as r.", "The ratio of n³r to the clamped permittivity along the field reaches 12.7 pm/V, for about the same light and field as r."]}, "run_times": {"this_property": ["r²SCAN DFPT Raman tensors and χ⁽²⁾ with their ground state (6 atoms, 144 k-points, 700-point k-mesh for the density and further k-points of its own for the field's response): 14 min on 16 vCPUs (AMD EPYC).", "r²SCAN+rVV10 finite-difference Γ-point phonons with their ground state (6 atoms, 315 k-points): 1.9 min on 16 vCPUs (AMD EPYC).", "r²SCAN DFPT permittivity and Born charges with their ground state (6 atoms, 315 k-points, further k-points of its own for the field's response): 45 s on 16 vCPUs (AMD EPYC).", "Together these used 4.5 vCPU-hours."]}}